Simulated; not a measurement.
{"formula": "Tm", "space_group": "P6_3/mmc", "property": "the elastic constants, and the bulk, shear and Young's moduli", "method": {"name": "small strains, starting from the crystal as relaxed in revTPSS", "program": "VASP 6.6.1", "run_in": "revTPSS", "as_run": ["VASP strained the relaxed crystal, in revTPSS."], "in_general": "The cell is strained slightly along each independent direction, its atoms are relaxed, and the elastic constants are read from the stresses, in the ground state's own method and magnetic order. The moduli are Hill's means for a dense polycrystal at 0 K. They say how a perfect crystal gives at first, and nothing of when it yields or breaks. Our DFT code, VASP or ABINIT gives the forces and stresses, and our own scripts fit the constants to them. Outside our DFT code they also relax the atoms, and they correct VASP's stress for its cutoff.", "caveats": ["Our PAW files hold the 4f electrons of Tm in the core, as those of a trivalent ion, so its 4f moments and levels are left out unless a method treats that shell by name."]}, "notes": ["VASP strained the relaxed crystal, in revTPSS."], "structure": {"cell": {"a": 3.513, "c": 5.457}, "sites": [["Tm", "2c", "1/3", "2/3", 0.25]], "relaxed_in": "revTPSS", "starting_structure": "a measured one from the Crystallography Open Database"}, "values": {"bulk_modulus_in_GPa": 48, "shear_modulus_in_GPa": 33, "Young's_modulus_in_GPa": 81}, "notes_on_the_results": {"notes": ["Elastic constants in GPa (atoms relaxed under strains of about 2%, x along a and y in the plane of a and b): C₁₁ = 93.3, C₁₂ = 28.0, C₁₃ = 23.1, C₃₃ = 97.6, C₄₄ = 32.1.", "A polycrystal, by Hill's mean: bulk modulus 48.1 GPa, shear modulus 33.3 GPa, Young's modulus 81.1 GPa, Poisson's ratio 0.22."]}, "run_times": {"this_calculation": ["The learned potential PET-OMat, finite-difference Hessian to precondition DFT's relaxation, 4 runs (2 atoms): 1 to 9 s each on 4 vCPUs (AMD EPYC), summing to 20 s.", "VASP, revTPSS relaxation in a fixed cell for the elastic constants, 2 runs (2 atoms, 7,935 k-points, 1 step): 51 to 57 s each on 16 vCPUs (AMD EPYC).", "VASP, revTPSS relaxation in a fixed cell for the elastic constants, 2 runs (2 atoms, 7,935 k-points, 3 steps): 5.8 to 6.6 min each on 32 vCPUs.", "Together these used 7.1 vCPU-hours."]}}